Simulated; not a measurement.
{"subject": "Segregation of Si in place of Sc to the coincidence interface of Al3Sc(111) with Si-terminated 3C-SiC(111)", "series": ["Guests in place of Sc at the coincidence interface of Al3Sc(111) with Si-terminated 3C-SiC(111), in which the guest changes", "Si in place of Sc at the interfaces of Al3Sc (L12), in which the other material or the faces that meet changes"], "method": "Plane-wave PAW r²SCAN, at a cutoff of 390 eV, with no spin–orbit coupling, zero-point energy or entropy. The periodic cell has 200 sites and one guest for every 1.16 nm² of the interface, 11.6 Å from its images. Its size is fixed, and its second interface, whose atoms are held, is 14.0 Å away across the Al3Sc. The learned potential PET-MAD proposed forms at the interface from 32 starts. r²SCAN relaxed 4 of those forms, mostly the likeliest to be lowest. The perfect crystal, in a cell of 108 sites, was searched likewise. Throughout, the perfect crystal included, the guest replaces one Sc atom. It may prefer another sort of site, which isn't compared here. A guest beside a vacancy wasn't tried, and a large one may lie lower there. Nor was it tried on the sites of the SiC or inside that, where it may lie lower. Relaxations ran to 0.015 eV/Å, looser than the program's default, on 4 k-points with a Gaussian smearing of 0.25 eV. Each energy is a single point on 20 k-points, at a smearing of 0.15 eV, with a search for lower electronic states, extrapolated to no smearing. In those the program solves a few k-points and interpolates to the rest, which isn't its default, and the search's trials take a coarser mesh. The other cells' meshes are about as dense. The other methods are such single points on r²SCAN's lowest structures, scaled to their own volume of Al3Sc: PBEsol (390 eV, lengths × 0.9961) and RPBE (390 eV, lengths × 1.0128). Neighbours are an element's atoms up to 1.25 times as far as its nearest. A segregation energy is a form's energy less that of the guest's lowest form in the perfect crystal, so a negative one means that the interface binds it. Whether the guest would dissolve or precipitate isn't tested.", "known_errors": "In our tests on 6 cases at interfaces, twice the area moved the lowest segregation energy by 0.04 eV on average (8% of the mean size, and at most 0.11 eV), and the change in the work of separation by 0.07 eV on average (8% of the mean size, and at most 0.18 eV). Harder searches on other potentials found a form over 0.05 eV lower, in the bulk or at the interface, in none of 20 random cases, and on the faces in 4 of 20. None of those tests had a compound wire or SiO2. ", "lab_check": "Too few measurements could be compared to pass or fail our segregation energies at interfaces. Against the only one, a loosely measured enthalpy at Al's interface with Al₂O₃, r²SCAN bound the guest too weakly, by 57% of the measured size.", "clean_interface": {"method": "r²SCAN", "surface_cells_of_wire_and_partner": [4, 13], "angle_between_their_shortest_lattice_vectors_deg": 13.9, "wire_strain_percent": 0, "partner_principal_strains_percent": [4.1, 4.1], "wire_thickness_A": 14.0, "partner_thickness_A": 10.4, "wire_atoms_in_a_full_layer": 16, "wire_atoms_added_at_the_interface": 0, "wires_outer_layers": [{"atoms": 16, "spacing_from_the_partners_first_layer_A": 2.46}], "pairs_across_the_interface": {"Al-C": {"shortest_A": 3.12}, "Al-Si": {"shortest_A": 2.53, "within_2.78_A": {"pairs_per_nm2": 7.8, "mean_A": 2.61}}, "Sc-C": {"shortest_A": 3.06}, "Sc-Si": {"shortest_A": 2.69, "within_3.37_A": {"pairs_per_nm2": 6.1, "mean_A": 2.88}}}, "work_of_separation_J_m2": 2.43, "work_of_parting_one_layer_within_the_wire_J_m2": 2.27, "found_by": "learned potentials' searches over translations and the number of the wire's formula units, with the lowest forms relaxed in r²SCAN. The orientation and termination were chosen, and the interface was kept sharp."}, "in_the_perfect_crystal": [{"form": "in place of Sc", "r²SCAN": {"site_without_the_guest": {"neighbours": "12 Al at a mean 2.89 Å", "Voronoi_volume_A3": 17.1}, "guest_to_neighbours_A": {"Al": [2.81, 2.81, 2.82, 2.82, 2.82, 2.82, 2.82, 2.83, 2.83, 2.83, 2.83, 2.83]}, "guest_Voronoi_volume_A3": 15.9, "largest_move_of_the_host_A": 0.07, "guest_Bader_charge_e": -1.08, "guest_Hirshfeld_moment_muB": 0.0}, "PBEsol": {"guest_Hirshfeld_moment_muB": 0.0}, "RPBE": {"guest_Hirshfeld_moment_muB": 0.0}}], "at_the_interface": [{"form": "in place of Sc, 1.5 Å from the plane (the tightest site)", "such_places_per_nm2": 0.86, "r²SCAN": {"site_without_the_guest": {"neighbours": "1 Si at a mean 2.69 Å and 9 Al at a mean 2.83 Å", "Voronoi_volume_A3": 17.0}, "guest_off_that_site_A": 0.45, "guest_to_neighbours_A": {"Si": [2.35], "Al": [2.69, 2.69, 2.69, 2.88, 2.88, 2.88, 2.97, 2.97, 2.97]}, "guest_Voronoi_volume_A3": 16.4, "largest_move_of_the_host_A": 0.17, "guest_Bader_charge_e": -1.1, "guest_Hirshfeld_moment_muB": 0.0, "segregation_energy_eV": -1.82}, "PBEsol": {"guest_Hirshfeld_moment_muB": 0.0}, "RPBE": {"guest_Hirshfeld_moment_muB": 0.0}}, {"form": "in place of Sc, 1.1 Å from the plane (the roomiest site)", "such_places_per_nm2": 2.59, "r²SCAN": {"site_without_the_guest": {"neighbours": "9 Al at a mean 2.91 Å, 3 Si at a mean 3.14 Å and 1 C at a mean 3.06 Å", "Voronoi_volume_A3": 17.9}, "guest_off_that_site_A": 0.83, "guest_to_neighbours_A": {"Si": [2.43], "Al": [2.49, 2.56, 2.66, 2.67], "C": [3.22, 3.49, 3.83]}, "guest_Voronoi_volume_A3": 17.1, "largest_move_of_the_host_A": 0.45, "guest_Bader_charge_e": -1.62, "guest_Hirshfeld_moment_muB": 0.0, "segregation_energy_eV": -0.78}}, {"form": "in place of Sc, 3.2 Å from the plane", "such_places_per_nm2": 2.59, "r²SCAN": {"site_without_the_guest": {"neighbours": "12 Al at a mean 2.90 Å", "Voronoi_volume_A3": 17.3}, "guest_off_that_site_A": 0.66, "guest_to_neighbours_A": {"Al": [2.52, 2.57, 2.57, 2.57, 2.79, 2.82, 2.95, 3.05], "Sc": [3.23]}, "guest_Voronoi_volume_A3": 16.4, "largest_move_of_the_host_A": 0.16, "guest_Bader_charge_e": -2.02, "guest_Hirshfeld_moment_muB": 0.0, "segregation_energy_eV": -0.32}}, {"form": "in place of Sc, 3.6 Å from the plane", "such_places_per_nm2": 0.86, "r²SCAN": {"site_without_the_guest": {"neighbours": "12 Al at a mean 2.90 Å", "Voronoi_volume_A3": 17.2}, "guest_off_that_site_A": 0.41, "guest_to_neighbours_A": {"Al": [2.62, 2.64, 2.64, 2.77, 2.79, 2.81, 2.86, 2.89, 2.9, 3.13, 3.13, 3.16]}, "guest_Voronoi_volume_A3": 16.2, "largest_move_of_the_host_A": 0.11, "guest_Bader_charge_e": -1.6, "guest_Hirshfeld_moment_muB": 0.0, "segregation_energy_eV": -0.18}}], "lowest_form": {"segregation_energy_eV": {"r²SCAN": -1.82, "PBEsol": -1.62, "RPBE": -1.51}, "agreement": "The methods agree on the sign. In r²SCAN, PBEsol and RPBE the interface binds the guest. They span 0.31 eV, or 17% of the largest."}, "cohesion": {"method": "The cell is parted between its two materials by 13 Å of vacuum, with a dipole correction, and relaxed. The change in the work of separation is the guest's energy on the faces less that in its lowest form at the interface (Rice and Wang's measure), so a positive one strengthens it and a negative one embrittles it. This is ideal brittle parting, with no plasticity, and it matters only as far as the guest gathers there. r²SCAN relaxed 5 of the potential's forms on the faces. The two materials stay joined at the cell's second interface.", "lab_check": "This sort missed its lab check, of the sign of a guest's effect on adhesion. With the guest in the lowest form that counted on either face, r²SCAN (in some cases r²SCAN+rVV10) had the right sign in 12 of 13 cases where it lowers a measured adhesion, and in 6 of 11 where it raises one (3 of 11 before we found values on oxides' faces unsound, and stopped counting them). With the guest kept on the wire's face those were 9 of 13 and 9 of 11. Most of the measurements are loose, and a bare face can be far more reactive than a real one.", "doubts": ["Some of these results are doubtful; see the notes after them."], "with_the_guest_on_the_face_of_the_wire": {"form": "in place of Sc, in the outermost plane of the face of Al3Sc", "r²SCAN": {"site_without_the_guest": {"neighbours": "9 Al at a mean 2.88 Å"}, "guest_off_that_site_A": 0.51, "guest_to_neighbours_A": {"Al": [2.56, 2.56, 2.7, 2.7, 2.89, 2.9, 3.18]}, "largest_move_of_the_host_A": 0.2, "guest_Bader_charge_e": -1.73, "guest_Hirshfeld_moment_muB": 0.0, "change_in_work_function_eV": -0.05}, "PBEsol": {"guest_Hirshfeld_moment_muB": 0.0}, "RPBE": {"guest_Hirshfeld_moment_muB": 0.0}}, "with_the_guest_on_the_face_of_the_other_material": {"form": "1.6 Å beyond the outermost plane of the face of SiC, with one Sc site left empty on the other face", "r²SCAN": {"site_without_the_guest": {"neighbours": "9 Al at a mean 2.88 Å"}, "guest_to_neighbours_A": {"C": [2.38], "Si": [2.43, 2.43, 2.43]}, "largest_move_of_the_host_A": 0.19, "guest_Bader_charge_e": 0.2, "guest_Hirshfeld_moment_muB": 0.28, "change_in_work_function_eV": -0.38, "segregation_energy_eV": -1.59}, "PBEsol": {"guest_Hirshfeld_moment_muB": 0.13}, "RPBE": {"guest_Hirshfeld_moment_muB": 0.22}, "change_in_work_of_separation_eV_per_guest": {"r²SCAN": 0.23, "PBEsol": -0.08, "RPBE": 0.0}}, "notes_on_the_results": {"doubts": ["In r²SCAN, PBEsol and RPBE, on the faces, the cell without the guest is magnetic, and the guest can change its moments.", "The clean Al3Sc parts more easily within itself, so this isn't where the joint would break, and its own atoms may also gain by staying on the other face."]}}, "structure": {"about": "The lowest form at the interface, relaxed in r²SCAN, in Å, from the guest outwards. The interface is normal to z.", "cell": [[11.558, 0.0, 0.0], [-5.779, 10.01, 0.0], [-5.779, 3.337, 24.418]], "atoms": "Si 0.00 0.00 0.00; Si 0.00 0.00 2.35; Al 1.44 -2.25 -0.23; Al 1.23 2.38 -0.23; Al -2.68 -0.13 -0.23; Al 2.86 0.17 -0.19; Al -1.29 -2.57 -0.19; Al -1.58 2.40 -0.19; Al -0.07 1.60 -2.50; Al -1.35 -0.85 -2.50; Al 1.41 -0.75 -2.50; C 1.35 1.28 2.93; C 0.43 -1.81 2.93; C -1.78 0.53 2.93; Si -2.17 2.32 2.27; Si -0.92 -3.04 2.27; Si 3.10 0.72 2.27; Si 0.93 3.06 2.26; Si -3.12 -0.73 2.26; Si 2.19 -2.34 2.26; Sc 2.90 1.74 -2.61; Sc 0.05 -3.38 -2.61; Sc -2.96 1.64 -2.61; C -0.84 3.58 2.91; C -2.68 -2.52 2.91; C 3.52 -1.07 2.91; Al 4.38 -2.36 -0.19; Al -0.15 4.98 -0.19; Al 1.39 4.14 -2.52; Al 2.89 -3.27 -2.52; Al -4.28 -0.87 -2.52; Al -4.38 2.54 -0.20; Al 4.36 -0.78 -2.51; Al -2.86 -3.38 -2.50; Al -1.50 4.17 -2.51; Si -1.78 0.51 4.81; Si 0.45 -1.80 4.81; Si 1.34 1.29 4.81; Al 1.44 0.84 -4.93; Al 0.01 -1.67 -4.93; Al -1.45 0.83 -4.93; Sc 2.81 -4.84 -0.11; Sc 2.78 4.86 -0.11; Sc -5.60 -0.01 -0.11; C -3.99 2.82 2.89; C 2.24 4.40 2.82; C -4.93 -0.26 2.82; C 2.69 -4.14 2.82; C -1.33 -1.28 5.41; C -0.45 1.79 5.41; C 1.77 -0.51 5.41; Si 5.26 -1.59 2.25; Sc 2.90 -1.65 -4.91; Sc -2.89 -1.69 -4.91; Sc -0.03 3.34 -4.91; Si -5.34 1.57 2.25; Si -0.87 3.58 4.79; Si -2.67 -2.54 4.79; Si 3.54 -1.04 4.79; Al -5.78 1.65 -2.52; Al -4.33 4.18 -2.52; C -3.57 1.02 5.39; C 0.91 -3.60 5.39; C 2.67 2.59 5.39; Al 2.87 3.35 -4.93; Al -4.33 0.82 -4.93; Al 1.46 -4.16 -4.93; Al 4.34 0.84 -4.94; Al -1.44 -4.17 -4.94; Al -2.90 3.34 -4.94; Si -4.47 4.60 2.25; Si -4.00 2.82 4.79; Si -4.92 -0.26 4.76; Si 2.24 4.39 4.76; Si 2.68 -4.13 4.76; Si 4.52 -4.66 2.25; Sc 5.78 -3.34 -2.56; C -2.66 4.09 5.38; C 5.78 -3.34 2.89; C -4.45 -2.04 5.38; C 0.46 4.88 5.38; C 4.00 -2.84 5.38; Sc 0.00 0.00 -7.31; Si -1.32 -1.28 7.30; Si -0.45 1.79 7.30; Si 1.78 -0.51 7.30; Al -7.18 2.52 -0.21; Al -5.79 4.95 -0.20; Al 4.33 -4.16 -4.92; Al 7.32 -2.62 -0.19; Al 5.79 -1.67 -4.92; Al -2.88 0.01 -7.29; Al 1.43 -2.50 -7.29; Al 1.45 2.49 -7.29; Al -1.46 -2.50 -7.30; Al 2.89 -0.01 -7.30; Al -1.43 2.52 -7.30; C 0.00 0.00 7.92; C -7.12 2.05 2.88; Si -3.56 1.01 7.29; Si 0.91 -3.59 7.29; Si 2.66 2.58 7.29; Si 5.78 -3.34 4.78; Sc -5.78 3.34 -4.87; C -3.10 -0.78 7.89; C 0.87 3.07 7.89; C 2.23 -2.29 7.89; C -2.23 2.29 7.90; C -0.87 -3.08 7.90; C 3.10 0.79 7.90; C -6.23 5.14 2.88; C -5.78 3.34 5.39; C -6.68 0.26 5.38; Si 7.55 -3.76 2.25; Al -7.24 4.18 -2.52; Si -7.53 3.84 2.25; Si -4.45 -2.06 7.27; Si 0.44 4.88 7.28; Si 4.00 -2.82 7.28; Si -2.67 4.11 7.29; Si -7.12 2.06 4.79; Al -0.01 -5.01 -7.29; Al 4.34 2.49 -7.29; Al -4.33 2.52 -7.29; Al 4.33 -2.50 -7.30; Sc 2.89 -4.99 -7.33; Sc 5.79 -0.01 -7.33; Si -6.22 5.14 4.79; C -3.99 -3.86 7.87; C -1.34 5.39 7.87; C 5.34 -1.53 7.87; C -5.33 1.54 7.91; Al 7.21 -4.18 -4.93; Al 0.03 1.71 -9.63; Al 1.46 -0.88 -9.63; Al -1.49 -0.83 -9.63; Si 0.00 0.00 9.82; Si -6.67 0.26 7.29; Si -5.78 3.34 7.30; C -4.45 4.62 7.91; Sc 2.94 1.59 -9.70; Sc -2.84 1.75 -9.70; Sc -0.09 -3.34 -9.70; Si -3.10 -0.80 9.78; Si 2.25 -2.29 9.78; Si 0.86 3.09 9.78; Si -0.92 -3.09 9.79; Si -2.21 2.35 9.79; Si 3.14 0.75 9.79; Al 5.78 -5.01 -7.30; Al 7.23 -2.50 -7.30; C -1.77 0.47 10.47; C 0.48 -1.77 10.47; C 1.30 1.30 10.47; Al 2.86 -3.32 -9.71; Al 4.35 -0.88 -9.70; C -2.67 -2.61 10.36; C -0.93 3.62 10.36; C 3.60 -1.01 10.36; C -7.99 5.66 5.38; Si -5.30 1.53 9.82; Si -1.34 5.43 9.77; Al 1.42 -5.79 -9.64; Al 5.83 1.67 -9.64; C -4.83 -0.28 10.36; C -3.98 2.87 10.47; C -7.55 3.85 7.91; Si -6.18 -1.56 9.77; Si -4.45 4.66 9.82; Sc 5.78 -3.34 -9.66; Al -1.26 0.94 -11.94; Al -0.18 -1.56 -11.94; Al 1.44 0.63 -11.94; Al 4.37 -5.80 -9.70; Al 7.25 -0.81 -9.70; Si -8.00 5.64 7.29; C 5.78 -3.34 10.29; C -3.12 5.97 10.36; Sc 8.65 -5.01 -7.33; Sc -2.88 -1.58 -12.04; Sc 0.07 3.29 -12.04; Sc 2.81 -1.71 -12.04; Al -4.11 1.01 -12.06; Al 1.19 -4.06 -12.06; Al 2.93 3.06 -12.06; C -7.09 2.01 10.47; Al 4.60 0.68 -12.03; Si -7.58 3.83 9.82; C -6.27 5.13 10.47; Al 8.62 -3.32 -9.70; Al 4.30 -4.02 -12.05; Al 7.23 -5.87 -9.70; Al 5.93 -1.71 -12.05; Sc -5.78 3.34 -11.93; Al 2.89 -6.37 -12.03; C -9.38 4.32 10.36; Al 7.11 -4.28 -12.05; Al 10.09 -5.88 -9.64; Si -9.82 6.14 9.77; Al 9.85 -4.32 -12.03"}, "run_times": ["relaxations with the learned potential PET-MAD, which propose the guest's sites, 3 runs (108 to 200 atoms): 98 to 548 s each on 16 vCPUs (AMD EPYC, Intel Xeon).", "r²SCAN relaxation, 8 runs (108 to 200 atoms): 45 to 402 s each on 8 vCPUs (AMD EPYC, Intel Xeon).", "r²SCAN single point, with a search for lower electronic states, in the DFT code, 2 runs (108 atoms): 245 to 707 s each on 8 vCPUs (AMD EPYC, Intel Xeon).", "PBEsol stresses of the perfect crystal, for its lattice, in the DFT code (4 atoms): 5 s on 16 vCPUs (AMD EPYC).", "PBEsol single point, with a search for lower electronic states, in the DFT code, 2 runs (108 atoms): 123 to 215 s each on 8 vCPUs (AMD EPYC, Intel Xeon).", "RPBE stresses of the perfect crystal, for its lattice, in the DFT code (4 atoms): 5 s on 16 vCPUs (AMD EPYC).", "RPBE single point, with a search for lower electronic states, in the DFT code, 2 runs (108 atoms): 108 to 111 s each on 8 vCPUs (AMD EPYC).", "r²SCAN single point, with a search for lower electronic states, in the DFT code, 3 runs (200 atoms): 25 to 62 s each on one H200.", "r²SCAN single point, with a search for lower electronic states, in the DFT code, 4 runs (200 atoms): 446 to 991 s each on 16 vCPUs (AMD EPYC, Intel Xeon).", "PBEsol single point, with a search for lower electronic states, in the DFT code (200 atoms): 289 s on 16 vCPUs (Intel Xeon 6975P-C).", "PBEsol single point, with a search for lower electronic states, in the DFT code, 2 runs (200 atoms): 20 s each on one H200.", "RPBE single point, with a search for lower electronic states, in the DFT code (200 atoms): 387 s on 16 vCPUs (Intel Xeon Platinum 8488C).", "RPBE single point, with a search for lower electronic states, in the DFT code, 2 runs (200 atoms): 20 to 24 s each on one H200.", "r²SCAN relaxation, in which at least one calculation stopped for want of memory, 10 runs: 322 to 981 s each on 8 vCPUs (AMD EPYC, Intel Xeon).", "r²SCAN relaxation, 2 runs (200 atoms): 13 to 16 s each on one H200.", "r²SCAN relaxation, 2 runs (200 atoms): 801 to 1,401 s each on 16 vCPUs (Intel Xeon).", "r²SCAN relaxation, 6 runs (200 atoms): 16 to 33 s each on one H100.", "r²SCAN single point, with a search for lower electronic states, in the DFT code, 4 runs (200 atoms): 28 to 67 s each on one H100.", "PBEsol single point, with a search for lower electronic states, in the DFT code, 2 runs (200 atoms): 21 to 63 s each on one H100.", "RPBE single point, with a search for lower electronic states, in the DFT code, 2 runs (200 atoms): 26 to 52 s each on one H100."]}